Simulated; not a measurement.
{"formula": "CuTiF6", "space_group": "C2/c", "property": "a calculation that gave no result", "of": {"calculation": "magnetocrystalline anisotropy", "settings": {"functional": "r2SCAN", "self-consistent": false}}, "method": {"name": "magnetocrystalline anisotropy, for the crystal as relaxed in r²SCAN+U (U = 3 eV on Cu and 1.4 eV on Ti)", "program": "dft"}, "notes": ["The remaining notes are on the crystal's structure and ground state.", "In our tests on five chlorides and bromides, the gap in r²SCAN with a U was up to 1.5 eV too narrow. We have tested no fluoride, whose gap may be several eV too narrow.", "r²SCAN+U can choose the wrong magnetic order, or give one to a crystal that really has none.", "With a U, an order of the d orbitals can distort a crystal far more than it really does."], "caution": "The crystal's structure or ground state is in some doubt; see the notes after the results.", "structure": {"cell": {"a": 4.934, "b": 8.538, "c": 9.231, "beta": 93.14}, "sites": [["Cu", "4e", 0, 0.3416, 0.25], ["Ti", "4a", 0, 0, 0], ["F", "8f", 0.1392, 0.1594, 0.1193], ["F", "8f", 0.1858, 0.1507, 0.6223], ["F", "8f", 0.2006, 0.4864, 0.1141]], "relaxed_in": "r²SCAN+U (U = 3 eV on Cu and 1.4 eV on Ti)", "starting_structure": "a calculated one from the Alexandria database"}, "ground_state": {"method": "r²SCAN+U", "program": "dft", "energy_above_hull_meV_per_atom": 9, "magnetic_order": "antiferromagnetic"}, "notes_on_the_results": {"notes": ["The anisotropy is not settled, since second variation couldn't be solved, and self-consistent runs alone aren't made for an order of so low a symmetry. The finest k-mesh has 75 points, with a smearing of 0.05 eV.", "The remaining notes are on the crystal's structure and ground state.", "The crystal's relaxation began in space group P-31c with 16 atoms in the primitive cell, and didn't keep that symmetry.", "The crystal lies 9 meV per atom above another structure of this formula, one built by analogy in space group P-1."]}, "run_times": {"this_calculation": ["r²SCAN single point with force-theorem magnetic anisotropy, stopped by an error (16 atoms, 75 k-points, spin-polarised): 37 s on 16 vCPUs (AMD EPYC).", "r²SCAN single point (16 atoms, 75 k-points, spin-polarised): 54 s on 4 vCPUs (AMD EPYC).", "pymatgen, Ewald sums of magnetic dipoles: 1 s on 4 vCPUs (Intel Xeon).", "Together these used 14 vCPU-minutes."]}}